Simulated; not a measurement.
{"formula": "Na2CuMnS4", "space_group": "C2", "property": "band gap", "method": {"name": "HSE06, without phonons or spin–orbit coupling", "program": "dft", "known_error": "In our tests on 44 magnetic insulators of 3d metals, HSE06 missed the measured gap, mostly an edge of absorption, by 0.7 eV on average, and was usually too wide."}, "notes": ["The least direct gap is taken within one spin.", "HSE06's band edges were sought on its k-mesh, at points where the ground state's bands lie at or near their edges, and where its own levels pointed to a narrower gap. So a place that symmetry doesn't fix is usually taken from those bands, and is only rough.", "HSE06 can hold up moments and open a false gap in a compound that is really a metal, as many with one d electron or a mixed valence are.", "Coordinates of k are in the reciprocal axes of the conventional cell.", "The remaining notes are on the crystal's structure and ground state.", "r²SCAN can give a metal moments that are too large, or that the real one lacks, and can choose the wrong order."], "caution": "The crystal's structure or ground state is in some doubt; see the notes after the results.", "values": {"band_gap_eV": 0.16, "gap_type": "indirect", "valence_top_at": "near k = (0.49, 0.56, −0.06)", "conduction_bottom_at": "near k = (0.4, 0.4, −0.4)", "least_direct_gap_eV": 0.19, "least_direct_gap_at": "near k = (0.53, 0.6, −0.1)"}, "structure": {"cell": {"a": 8.205, "b": 8.745, "c": 6.178, "beta": 130.49}, "sites": [["Na", "2a", 0, 0, 0], ["Na", "2b", 0, 0.2475, 0.5], ["Cu", "2a", 0, 0.425, 0], ["Mn", "2b", 0, 0.6789, 0.5], ["S", "4c", 0.1749, 0.5395, 0.4258], ["S", "4c", 0.223, 0.7944, 0.9037]], "relaxed_in": "r²SCAN", "starting_structure": "a calculated one from the Open Quantum Materials Database"}, "ground_state": {"method": "r²SCAN", "program": "dft", "energy_above_hull_meV_per_atom": 116, "band_gap_eV": 0.0, "magnetic_order": "ferromagnetic"}, "notes_on_the_results": {"notes": ["Both edges belong to the majority spin.", "The remaining notes are on the crystal's structure and ground state.", "The crystal's relaxation began in space group I-4 with 8 atoms in the primitive cell, and didn't keep that symmetry.", "The ground state's bands, in r²SCAN, touch or overlap only slightly, and that functional can close a real gap."]}, "run_times": {"this_property": ["HSE06 single point with band energies, 6 runs (8 atoms, 5×5×5 k-mesh, spin-polarised): from 2.0 min (bands at 16 k-points) to 3.5 min (bands at 15 k-points) on 16 vCPUs (Intel Xeon), summing to 16 min.", "PBEsol+U single point, 2 runs (8 atoms, 3×3×3 k-mesh, spin-polarised): 8 to 13 s each on 4 vCPUs (Intel Xeon).", "PBEsol+U search for the lowest filling of the orbitals (8 atoms, 3×3×3 k-mesh, spin-polarised, light settings): 20 s on 4 vCPUs (Intel Xeon).", "Together these used 4.3 vCPU-hours."]}}